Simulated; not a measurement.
{"formula": "Na14Cd2O9", "space_group": "P-3", "property": "lattice thermal conductivity", "of": {"temperature_K": 300}, "method": {"name": "the phonons' Boltzmann equation with three-phonon, four-phonon and isotope scattering, and wave-like tunnelling between branches, on forces from r²SCAN", "program": "The DFT code, phono3py 4.13 and FourPhonon 1.3, with our own scripts for the force constants", "known_error": "In our test of r²SCAN near 300 K on 7 crystals with such strongly damped phonons, it was typically a factor of 1.4 from the measured value, and mostly too low."}, "notes": ["The crystal is taken as perfectly ordered, and any mixing of its elements on one kind of site, as in a solid solution, would usually lower the conductivity, and greatly if their masses differ widely.", "The conductivity is a mean over directions, for the perfect lattice as it is at 0 K, whether or not that survives to this temperature.", "The force constants were fitted to the forces in 56 randomly displaced supercells, with Born charges found by perturbation theory with r²SCAN.", "The strongest bonds set the cubic forces' share, which says little of a loosely held atom.", "The carriers' medians are weighted by the heat that each mode carries, and that of the free path needn't be the product of the other two. These medians follow whichever modes still carry the heat, so more scattering can raise them.", "Branches are counted from the lowest at each wavevector.", "The phonons' mesh has 245 wavevectors, and a listed mode's share of the heat is that of all its equivalent wavevectors together. The modes nearest Γ also stand for the longer waves that the mesh misses, so their shares, and those of the lowest frequencies, depend on the mesh.", "Tunnelling between branches is in the conductivity, and is left out of the shares of the heat and of the medians.", "An element's sites are numbered in the order in which the structure lists them.", "Wavevectors q are in the reciprocal axes of the conventional cell.", "The remaining notes are on the crystal's structure and ground state.", "The gap of an oxide of Zn, Cd, In or tetravalent Sn in r²SCAN is often half the real one."], "caution": "Some of these results are doubtful; see the notes after them.", "structure": {"cell": {"a": 6.728, "c": 9.374}, "sites": [["Na", "2c", 0, 0, 0.2539], ["Na", "6g", 0.0411, 0.3583, 0.0922], ["Na", "6g", 0.0609, 0.6867, 0.4094], ["Cd", "2d", "1/3", "2/3", 0.7403], ["O", "1a", 0, 0, 0], ["O", "2d", "1/3", "2/3", 0.9753], ["O", "6g", 0.0388, 0.6947, 0.6598]], "relaxed_in": "r²SCAN", "starting_structure": "a calculated one from the Materials Project"}, "values": {"conductivity_W_per_m_K": 2.4, "conductivity_by_axis_W_per_m_K": {"a": 2.5, "b": 2.5, "c": 2.3}, "isotopically_pure_conductivity_W_per_m_K": 2.4, "conductivity_in_100_nm_grains_W_per_m_K": 1.9, "conductivity_by_axis_within_one_100_nm_grain_W_per_m_K": {"a": 1.9, "b": 1.9, "c": 1.8}, "frequency_below_which_heat_is_carried_in_100_nm_grains_cm-1": {"50%": 55, "90%": 163}, "percent_of_heat_by_the_lowest_three_branches_in_100_nm_grains": 76, "lattice_thermal_diffusivity_mm2_per_s": 0.98, "isochoric_heat_capacity_MJ_per_m3_K": 2.49, "heat_carriers": {"median_free_path_nm": 33, "median_speed_km_per_s": 3.0, "median_lifetime_ps": 9.0, "percent_of_heat_capacity_that_carries_half_the_heat": 0.37}, "frequency_below_which_heat_is_carried_cm-1": {"50%": 46, "90%": 110}, "percent_of_heat_by_frequency_cm-1": {"0 to 40": 36, "40 to 60": 34, "60 to 80": 15, "80 to 100": 4, "100 to 120": 1, "120 to 140": 1, "140 to 160": 1, "160 to 180": 1, "180 to 200": 1, "over 200": 4}, "percent_of_heat_by_branch": {"1": 22, "2": 38, "3": 23, "4": 4, "5": 3, "6": 0, "7 to 75": 10}, "modes_that_carry_the_most_heat": [{"branch": 2, "at": "q = (1/7, 0, 0)", "equivalent_wavevectors": 6, "frequency_cm-1": 27, "speed_km_per_s": 3.2, "lifetime_ps": 45, "percent_of_heat": 12.9}, {"branch": 3, "at": "q = (1/7, 0, 0)", "equivalent_wavevectors": 6, "frequency_cm-1": 45, "speed_km_per_s": 5.2, "lifetime_ps": 10, "percent_of_heat": 7.9}, {"branch": 3, "at": "q = (0, 1/7, 1/5)", "equivalent_wavevectors": 6, "frequency_cm-1": 59, "speed_km_per_s": 4.9, "lifetime_ps": 7.3, "percent_of_heat": 4.1}, {"branch": 1, "at": "q = (1/7, 0, 0)", "equivalent_wavevectors": 6, "frequency_cm-1": 24, "speed_km_per_s": 2.9, "lifetime_ps": 16, "percent_of_heat": 3.8}, {"branch": 3, "at": "q = (1/7, 0, 1/5)", "equivalent_wavevectors": 6, "frequency_cm-1": 58, "speed_km_per_s": 4.8, "lifetime_ps": 6.9, "percent_of_heat": 3.6}, {"branch": 3, "at": "q = (0, 0, 1/5)", "equivalent_wavevectors": 2, "frequency_cm-1": 37, "speed_km_per_s": 5.1, "lifetime_ps": 16, "percent_of_heat": 3.5}, {"branch": 2, "at": "q = (1/7, 0, 1/5)", "equivalent_wavevectors": 6, "frequency_cm-1": 34, "speed_km_per_s": 3.1, "lifetime_ps": 15, "percent_of_heat": 3.4}, {"branch": 2, "at": "q = (0, 1/7, 1/5)", "equivalent_wavevectors": 6, "frequency_cm-1": 34, "speed_km_per_s": 3.1, "lifetime_ps": 14, "percent_of_heat": 3.1}], "heat_capacity_weighted_anharmonic_linewidth_percent_of_frequency": 5.1, "cubic_forces_at_classical_thermal_displacements_percent_of_harmonic": 24, "four_phonon_percent_of_heat_carrying_phonons_scattering": 7, "tunnelling_percent_of_conductivity": 23}, "ground_state": {"method": "r²SCAN", "program": "dft", "energy_above_hull_meV_per_atom": 2, "magnetic_order": "none"}, "notes_on_the_results": {"notes": ["The conductivity would be 6% higher without four-phonon scattering, and unchanged in the relaxation-time approximation.", "Our own correction for the longest sound waves, which phono3py's mesh samples poorly, gives 16% of the conductivity.", "The grains' walls are taken to scatter every phonon. The conductivity in grains includes 0.56 W/(m K) of tunnelling, which was calculated again with the walls' scattering added to the modes' widths. The values by axis within one grain include tunnelling.", "Tunnelling isn't calculated again for the mean values without four-phonon scattering and with one isotope of each element, but is held at 0.56 W/(m K).", "By the fitted force constants, the lowest optical mode at Γ is 82 cm⁻¹, moving the atoms mostly perpendicular to c, with 69% of its kinetic energy on Cd and 21% on Na; and the lowest mode of the waves that double the cell, at A, is 48 cm⁻¹, moving the atoms mostly perpendicular to c, with 46% of its kinetic energy on Cd, 37% on Na (27% on Na3) and 16% on O (16% on O3). A mode can be low because its atoms are heavy, so these shares needn't show which atom is held most loosely.", "At 300 K its phonons are strongly damped. Heat then also shifts their frequencies, which is left out, and can change the value by a third or more.", "A separate calculation of its harmonic spectrum, by frozen waves, found no imaginary mode at its own wavevectors."]}, "run_times": {"this_property": ["Drawing of randomly displaced supercells: 3 s on 4 vCPUs (AMD EPYC).", "r²SCAN single point, 60 runs: from 11 s (100 atoms, 6 k-points) to 52 s (125 atoms, 2×2×2 k-mesh) on 16 vCPUs (AMD EPYC), summing to 23 min.", "r²SCAN DFPT permittivity and Born charges with their ground state (25 atoms, 48 k-points, further k-points of its own for the field's response): 54 s on 16 vCPUs (AMD EPYC).", "phono3py and FourPhonon, phonon Boltzmann transport with three-phonon scattering and randomly sampled four-phonon processes, after a fit of force constants to given forces (25 atoms, 245 three-phonon q-points): 7.0 min on 16 vCPUs (AMD EPYC).", "Together these used 8.3 vCPU-hours."]}}